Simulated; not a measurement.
{"formula": "La2MgIr2Al", "space_group": "Ibam", "property": "Mössbauer parameters", "of": {"nucleus": "193Ir"}, "method": {"name": "r²SCAN", "program": "dft", "known_error": "These runs use's own PAW data, which differ from the ground state's."}, "notes": ["Spin–orbit coupling is left out, which can move the gradients at and beside Ir. In our tests it moved some heavy elements' by next to nothing, and Bi's in Bi₂Se₃ by over half."], "values": {"sites": {"Ir": {"isomer_shift_mm_per_s": 1.99, "quadrupole_splitting_mm_per_s": -2.88, "Vzz_1e21_V_per_m2": -18.2, "asymmetry": 0.38, "Vzz_axis": "at 43° to its shortest bond (to Al)"}}}, "structure": {"cell": {"a": 5.847, "b": 15.353, "c": 5.891}, "sites": [["La", "8j", 0.2443, 0.1685, 0], ["Mg", "4a", 0, 0, 0.25], ["Ir", "8j", 0.2286, 0.3892, 0], ["Al", "4b", 0.5, 0, 0.25]], "relaxed_in": "r²SCAN", "starting_structure": "a calculated one from the Alexandria database"}, "ground_state": {"method": "r²SCAN", "program": "dft", "energy_above_hull_meV_per_atom": 36, "magnetic_order": "none"}, "notes_on_the_results": {"notes": ["The parameters are for atoms at rest. Velocities are for the γ ray of 73 keV. The splitting has the sign of eQVzz, for the ground level's tabulated quadrupole moment Q of +751 mb (Stone, IAEA, INDC(NDS)-0833, 2021).", "By Löwdin's projections in the DFT code, Ir's d orbitals hold 8.26 electrons, and dxy + dx²−y² − (dxz + dyz)/2 − dz² is +0.03, with z along the axis of Vzz. These counts move charge from anions to cations, so they compare only between sites with like neighbours, and to about 0.03 electron. A positive imbalance makes Vzz more positive, but uneven p orbitals, which aren't counted, often outweigh it.", "The isomer shift is against Ir metal, from the density at the nucleus by a straight line that is fitted to the measured shifts of 7 sites. So few sites make the known error itself unsure, and five of them are complex ions, which we calculated in salts of our own choice."]}, "run_times": {"this_property": ["r²SCAN single point with electric field gradients (12 atoms, 864 k-points): 86 s on 4 vCPUs (Intel Xeon).", "r²SCAN single point with electric field gradients on a coarser k-mesh as a check (12 atoms, 432 k-points): 2.1 min on 4 vCPUs (Intel Xeon).", "r²SCAN single point (12 atoms, 432 k-points): 28 s on 16 vCPUs (Intel Xeon).", "Together these used 21 vCPU-minutes."]}}